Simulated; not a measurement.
{"formula": "Cs2PtCl3F", "space_group": "Amm2", "property": "relaxed structure and formation energy", "method": {"name": "r²SCAN+rVV10", "program": "dft"}, "notes": ["A learned potential took the relaxation's first steps, and DFT finished it. No distortion of lower symmetry was looked for, except any that an order of spins or orbitals brings, so the crystal may be unstable against one.", "The values with spin–orbit coupling rest on a further run, with no atom moved. All the others leave it out.", "The hull is built from a list of measured and predicted phases of these elements, in the same method. Most of those were relaxed by a learned potential and then loosely by DFT, which in a few left the potential's cell as it was.", "In our tests the cohesive energies of 22 transition metals missed by 0.4 eV per atom on average, and a compound carries its elements' errors in proportion.", "A label such as Cl1 counts that element's sites, in the structure's order.", "The formation energy is relative to bcc Cs, fcc Pt, Cl₂ molecules and F₂ molecules.", "Our list of phases has no other structure of this formula, so none was compared.", "In our tests on compounds of Rh, Ir, Pd, Pt or Au with oxygen or a halogen, the gap in r²SCAN+rVV10 was typically 30 to 50% narrower than HSE06's, which may itself be too wide.", "With spin–orbit coupling a gap in r²SCAN+rVV10 is usually too narrow, so it needn't be nearer the real one than the gap without."], "structure": {"cell": {"a": 4.439, "b": 9.257, "c": 10.671}, "sites": [["Cs", "4d", 0, 0.2166, 0], ["Pt", "2b", 0.5, 0, 0.252], ["Cl", "2b", 0.5, 0, 0.4654], ["Cl", "4e", 0.5, 0.2497, 0.2478], ["F", "2b", 0.5, 0, 0.0621]], "relaxed_in": "r²SCAN+rVV10", "before_relaxation": {"source": "a calculated one from the Open Quantum Materials Database", "space_group": "Amm2", "cell": {"a": 4.486, "b": 9.441, "c": 10.798}, "sites": [["Cs", "4d", 0, 0.2181, 0], ["Pt", "2b", 0.5, 0, 0.2535], ["Cl", "2b", 0.5, 0, 0.4653], ["Cl", "4e", 0.5, 0.2456, 0.2494], ["F", "2b", 0.5, 0, 0.0632]]}}, "values": {"formation_energy_eV_per_atom": -1.821, "energy_above_hull_meV_per_atom": 54, "cohesive_energy_eV_per_atom": 3.61, "band_gap_eV": 2.41, "gap_is_direct": true, "least_direct_gap_eV": 2.41, "density_g_per_cm3": 4.44, "volume_Å3_per_atom": 31.32, "magnetic_order": "none", "formation_energy_with_spin_orbit_eV_per_atom": -1.816, "band_gap_with_spin_orbit_eV": 2.13, "least_direct_gap_with_spin_orbit_eV": 2.13, "dimensions_of_bonding": 3, "is_polar": true, "nearest_neighbours_Å": {"Pt–F": 2.03, "Pt–Cl": 2.28, "Cs–F": 3.06}, "neighbours": {"Cs": "2 F at 3.06 Å (93° apart) and 6 Cl (2 at 3.46, 2 at 3.47 and 2 at 3.50 Å) [distorted CsF₂Cl₆ cube]", "Pt": "1 F at 2.03 Å and 3 Cl (1 at 2.28 and 2 at 2.31 Å) [PtFCl₃ square]", "Cl1": "1 Pt at 2.28 Å and 4 Cs at 3.46 Å", "Cl2": "1 Pt at 2.31 Å and 4 Cs (2 at 3.47 and 2 at 3.50 Å)", "F": "1 Pt at 2.03 Å and 4 Cs at 3.06 Å"}, "lowest_mixture_of_other_formulas": [{"formula": "Cs2PtCl6", "space_group": "Fm-3m", "share_of_atoms": 0.429, "formation_energy_eV_per_atom": -1.592, "structure_is_from": "the Materials Project"}, {"formula": "CsCl", "space_group": "Pm-3m", "share_of_atoms": 0.286, "formation_energy_eV_per_atom": -2.341, "structure_is_from": "the Materials Project"}, {"formula": "Cs2PtF6", "space_group": "P-3m1", "share_of_atoms": 0.214, "formation_energy_eV_per_atom": -2.443, "structure_is_from": "the Materials Project"}, {"formula": "Pt", "share_of_atoms": 0.071}], "energy_above_that_mixture_meV_per_atom": 54}, "notes_on_the_results": {"notes": ["No moments survive from a start with parallel spins.", "The band gap is direct, at the zone-boundary point k = (0, 0, 1). Here k is in the reciprocal axes of the conventional cell."], "on_the_method": {"known_error": "On compounds with a large volume per atom in our tests, it missed measured formation enthalpies by 0.06 eV per atom and volumes by 1.7% on average. Its competing phases and elements may have used any of our builds. Put on one zero, their energies agreed within 0.13 meV per atom in nine of ten, but about one magnetic run in fifty ended in another state."}}, "run_times": {"relaxation_and_ground_state": ["The learned potential PET-MAD, first guess at the structure, which DFT may not use (7 atoms): 13 s on 4 vCPUs (AMD EPYC).", "r²SCAN+rVV10 single point, 3 runs (7 atoms): from 12 s (32 k-points) to 27 s (168 k-points) on 4 vCPUs (Intel Xeon), summing to 53 s.", "r²SCAN+rVV10 relaxation (7 atoms, 48 k-points, 6 steps): 18 s on 4 vCPUs (Intel Xeon).", "r²SCAN+rVV10 single point with band energies, 2 runs (7 atoms, 48 k-points): 16 s (bands at 4 k-points) and 25 s (bands at 68 k-points) on 4 vCPUs (Intel Xeon).", "r²SCAN+rVV10+SOC single point with band energies, 2 runs (7 atoms, 32 k-points): 13 s (with a search for the band edges over many further k-points) and 15 s (bands at 11 k-points) on 16 vCPUs (Intel Xeon).", "Together these used 16 vCPU-minutes."]}}